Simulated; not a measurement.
{"material": "amorphous Sb₃₃Ge₁₄Se₅₃", "nominal_atomic_percent": {"Ge": 14.0, "Sb": 33.0, "Se": 53.0}, "how_its_cells_were_made": "A learned potential (a NEP) cooled 6 melts of about 100 atoms (starting temperature 1200 K) at 0.7 K/ps, under 0.3 GPa, and another, PET-MAD, annealed them. VASP, in r²SCAN+rVV10 without spin, then relaxed each glass's atoms and volume at 0 K. The melts were cooled under a load, which was chosen to bring six trial glasses near their measured densities. So fast a quench leaves more disorder than a real glass has, and the composition may really crystallise or unmix.", "cell": "Number 5 of 6. One cell's values scatter about the glass's.", "atoms_in_the_cell": {"Ge": 14, "Sb": 32, "Se": 52}, "structure": {"method": "A learned potential's quench, last relaxed in r²SCAN+rVV10 by our DFT code.", "cubic_cell_side_angstrom": 14.409, "positions_angstrom": {"Ge": [[11.05, 9.56, 11.38], [8.08, 10.72, 13.92], [12.67, 12.64, 2.95], [11.58, 4.35, 0.67], [0.95, 13.7, 6.68], [13.56, 10.65, 7.02], [0.21, 10.34, 11.52], [8.72, 7.67, 4.14], [4.59, 3.03, 0.42], [9.46, 12.11, 4.38], [2.57, 8.82, 12.3], [4.69, 7.56, 8.97], [10.87, 2.9, 9.53], [1.3, 8.31, 1.63]], "Sb": [[14.06, 6.57, 13.39], [7.4, 8.96, 10.87], [6.52, 2.46, 11.49], [6.61, 3.85, 5.0], [10.99, 8.55, 13.95], [2.58, 5.1, 2.58], [11.11, 6.8, 2.92], [4.68, 9.74, 0.81], [4.41, 0.48, 9.66], [6.0, 8.67, 5.81], [0.03, 1.59, 5.43], [9.65, 0.06, 8.27], [2.11, 14.08, 13.09], [8.08, 3.98, 0.49], [9.96, 1.58, 4.49], [7.86, 2.79, 7.51], [4.88, 13.88, 12.4], [5.22, 6.08, 12.27], [13.11, 14.01, 9.99], [11.74, 9.26, 4.33], [2.9, 1.43, 4.11], [11.22, 14.23, 1.31], [8.68, 14.08, 2.7], [10.54, 12.19, 11.78], [1.86, 11.33, 2.89], [1.04, 4.99, 6.9], [6.86, 13.81, 6.34], [11.66, 5.09, 5.22], [4.46, 12.27, 5.96], [5.39, 3.2, 8.97], [13.06, 1.77, 12.6], [12.07, 7.21, 7.17]], "Se": [[6.45, 7.51, 3.46], [0.61, 12.72, 8.87], [13.4, 5.49, 8.47], [1.02, 1.42, 11.44], [3.24, 3.94, 4.86], [8.28, 11.54, 6.35], [9.37, 10.02, 3.15], [8.33, 7.69, 6.51], [12.58, 3.7, 10.94], [14.09, 8.35, 5.97], [1.03, 2.52, 7.7], [10.07, 2.58, 14.05], [7.72, 4.78, 12.37], [9.58, 1.22, 10.65], [12.03, 1.77, 2.96], [13.91, 6.47, 1.6], [9.66, 8.68, 9.66], [6.51, 11.63, 1.0], [5.58, 9.75, 8.92], [7.67, 11.53, 11.68], [0.46, 13.58, 2.69], [2.46, 7.05, 14.12], [5.06, 5.06, 1.51], [2.66, 11.33, 0.35], [2.71, 1.93, 1.19], [11.19, 12.41, 8.94], [11.73, 1.6, 7.71], [4.29, 6.89, 6.75], [8.8, 3.74, 3.54], [11.31, 6.09, 13.05], [2.95, 6.95, 10.5], [4.18, 3.45, 12.38], [8.23, 8.35, 13.85], [14.16, 4.6, 4.63], [3.3, 0.1, 6.68], [4.17, 12.54, 3.4], [6.42, 6.19, 9.93], [13.25, 12.49, 12.18], [5.85, 1.51, 4.3], [3.04, 12.31, 11.4], [6.46, 13.41, 8.94], [1.2, 11.45, 5.86], [13.1, 10.33, 2.43], [11.72, 12.65, 5.19], [2.72, 7.45, 3.56], [13.82, 3.46, 14.38], [9.45, 4.58, 8.6], [6.63, 1.81, 0.46], [10.25, 11.54, 0.04], [13.82, 9.25, 13.64], [4.96, 9.37, 12.66], [13.02, 9.2, 10.07]]}}, "density": {"method": "The volume that VASP's r²SCAN+rVV10 gave after the learned potential's quench.", "known_error": "It was about 4% under the measured density in 32 chalcogenide glasses and films.", "g_per_cm3": 5.01}, "thermal_conductivity": {"method": "Calculated by the harmonic theory of Allen and Feldman, in r²SCAN+rVV10 without spin, by our plane-wave PAW DFT code. That relaxed the cell's atoms again at its volume, to 0.003 eV/Å, and found its force constants by perturbation theory, at 300 eV and Γ. They were interpolated to 4×4×4 wavevectors, with the long-ranged forces of the Born charges. A mode's diffusivity sums its couplings to the others by the heat flux, and we gave that sum's delta function a Gaussian's standard deviation of 0.36 meV, which is four spacings of the lower half of the modes. The modes have Bose–Einstein statistics, and the structure is frozen at every temperature. Anharmonicity, the long free paths of sound waves, any electrons' heat and a film's interfaces are left out.", "known_error": "It usually reads low, and it failed its check on changes. For about 35 chalcogenide glasses and films at room temperature, it gave a median of about 0.75 of the measured value, and 0.6 to 1.15 for eight in ten. Most bulk selenides read about 0.7, as did Ge₂Sb₂Te₅, the best-measured film, while one laboratory's films and two Te-rich glasses mostly read high. It followed the changes among bulk Ge–Ga–Se glasses, but among like tellurides it did worse than assuming none. Other temperatures are unchecked, and many such glasses soften or crystallise below 600 K.", "cautions": ["Some of these results are doubtful; see the notes after them."], "at_300_k_w_per_m_k": 0.16, "along_x_y_and_z_at_300_k_w_per_m_k": [0.196, 0.144, 0.141], "by_temperature_w_per_m_k": {"100 K": 0.146, "150 K": 0.154, "200 K": 0.158, "250 K": 0.159, "300 K": 0.16, "400 K": 0.161, "500 K": 0.162, "600 K": 0.162}, "notes_on_the_results": {"cautions": ["In this cell, some interpolated modes away from Γ are imaginary, and are left out.", "In this cell, halving or doubling the Gaussian changes the value at 100 K by 10%."]}}, "dielectric_response": {"method": "Perturbation theory in r²SCAN+rVV10 by our DFT code, on one shifted k-point, with the ions' part from the harmonic modes at Γ. One soft mode can dominate that part in a cell.", "known_error": "These weren't checked against measurements, and defect levels in a quenched cell's gap can inflate them. In 99 chalcogenide cells the electronic constant was a median 6% above that of a method in VASP, and the static one 9%. In this cell, the program warned that the k-points may be too few for this response.", "electronic_dielectric_constant": 11.1, "static_dielectric_constant": 29.2, "mean_born_charges_e": {"Ge": 2.36, "Sb": 2.34, "Se": -2.08}}, "run_times": ["r²SCAN+rVV10 relaxation, perturbation theory with a field and Allen–Feldman sums in our DFT code (98 atoms): 1,123 s on 16 vCPUs (AMD EPYC)."]}